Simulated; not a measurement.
{"formula": "Pd2ZrIn", "space_group": "Fm-3m", "property": "pair of antisites", "of": {"defect": "In and Pd on each other's sites", "charge": 0}, "method": {"name": "r²SCAN supercell, relaxed in a fixed cell", "program": "dft", "known_error": "It wasn't checked against measurement; in our tests larger cells changed it by up to 0.52 eV, and may change it by more where the two atoms aren't neighbours or leave their sites."}, "notes": ["Two nearby atoms of unlike elements, from among In, Pd and Zr, were exchanged in a supercell of 48 atoms that repeats every 9.3 Å, and all atoms were relaxed in the fixed cell."], "values": {"energy_to_exchange_two_nearby_atoms_eV": 1.59}, "structure": {"cell": {"a": 6.581}, "sites": [["Pd", "8c", 0.25, 0.25, 0.25], ["Zr", "4a", 0, 0, 0], ["In", "4b", 0.5, 0.5, 0.5]], "relaxed_in": "r²SCAN", "starting_structure": "a calculated one from the Materials Cloud three-dimensional crystals database, as copied in the data set Massive Atomic Diversity"}, "ground_state": {"method": "r²SCAN", "program": "dft", "energy_above_hull_meV_per_atom": 0, "magnetic_order": "none"}, "notes_on_the_results": {"notes": ["The cheapest pair is In–Pd (2.85 Å), whose exchange takes 1.59 eV.", "The mean distance to the atoms that were nearest to each site goes from 2.85 to 2.87 Å with Pd on In's site (7 Pd and 1 In, which end at 2.74 to 2.91 Å) and from 2.85 to 2.98 Å with In on Pd's site (4 Zr, 1 Pd and 3 In, which end at 2.74 to 3.18 Å). The distances that shorten by 0.4 Å or more, to under 3.6 Å, are 2 Pd–Zr from 3.29 to 2.85 Å and 1 In–Pd from 3.29 to 2.89 Å.", "The final run's finer k-points raised the swap's energy by 0.11 eV, which is included. One Pd lies 5.5 Å away, about as far as the supercell reaches, yet its bond to one Pd, which is 4.7 Å from the defect, goes from 3.30 to 3.52 Å. So the distortion may be that of the defect and its copies together, and a lone one's may differ. A learned potential (PET-OMat) gave DFT its first guesses, and found no other low minimum by pushing the atoms around this pair, leaving aside any in which it goes back. Also relaxed: In–Zr (3.29 Å), 0.01 eV higher; Pd–Zr (2.85 Å), 0.42 eV higher. Part of that comparison is only on the relaxation's coarser k-points."]}, "run_times": {"this_property": ["The learned potential PET-OMat, relaxations of a supercell with an antisite pair (48 atoms, 3 defect positions): 28 s on 16 vCPUs (AMD EPYC).", "r²SCAN relaxation in a fixed cell, 5 runs (48 atoms, 18 k-points): from 38 s (4 steps) to 1.7 min (spin-polarised, 4 steps) on 16 vCPUs (AMD EPYC), summing to 5.4 min.", "r²SCAN single point, 8 runs (48 atoms): from 52 s (18 k-points, spin-polarised) to 4.6 min (192 k-points) on 16 vCPUs (AMD EPYC), summing to 16 min.", "r²SCAN single point, 2 runs (4 atoms): 4 s (6×6×6 k-mesh) and 58 s (2,304 k-points) on 4 vCPUs (AMD EPYC).", "Together these used 5.9 vCPU-hours.", "Its runs, timed or not, include those on the perfect crystal."]}}